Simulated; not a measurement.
{"formula": "BaP4O11", "space_group": "P2_1/c", "property": "orbital make-up of the electronic states", "method": {"name": "r²SCAN, with Löwdin's projections of the states", "program": "our DFT code", "known_error": "In our tests on 61 crystals, our DFT code and VASP agreed within 0.05 eV on a centre and 1 point on a share nine times in ten, but another choice of orbitals often changes a share by 10 to 60% of itself, and typically moves a centre by 0.1 eV, or by 0.3 for an early metal's d and 0.7 for a metal's p."}, "notes": ["Our DFT code projects the states on free atoms' orbitals, made orthogonal by Löwdin's method, and our own script averages over energy, so counts and shares are approximate.", "A shell's centre is the mean energy of the middle 80% of its filled states, over all its element's atoms, and its marks are the means around their 10% and 90% points. Its count includes its share of the bonds, so a formally empty shell has one too.", "Energies are from the valence-band top, and states are counted down to −12 eV, or −17 for Ba 5p. A shell may have gaps between its marks, so its centre is a mean and needn't be a level. Weight in a distant band can pull a mark far out, and the centre too.", "The shares of the highest filled and the lowest empty state are means over any states that are degenerate with them. Those within 0.3 eV can differ, since a flatter band nearby can outweigh that state.", "The empty d shell of Ba is projected on for the shares, and not for the counts.", "The d shell of Ba is wide enough to take in part of the neighbours' states, so its weight in the filled states can be too high.", "These states are calculated without spin–orbit coupling, which would split Ba 5p.", "The remaining notes are on the crystal's structure and ground state.", "The gap in r²SCAN is typically 20 to 30% too narrow, by our tests."], "caution": "Some of these results are doubtful; see the notes after them.", "values": {"filled_shells": {"Ba 5p": {"electrons_per_atom": 5.9, "centre_eV": -9.29, "lower_mark_eV": -9.6, "upper_mark_eV": -7.1}, "P 3p": {"electrons_per_atom": 1.2, "centre_eV": -5.76, "lower_mark_eV": -10.2, "upper_mark_eV": -1.4}, "O 2p": {"electrons_per_atom": 5.0, "centre_eV": -2.85, "lower_mark_eV": -7.7, "upper_mark_eV": -0.4}}, "shares_within_0.3_eV_of_the_valence_band_top_percent": {"O 2p": 96, "P 3p": 1, "Ba 5d": 1, "the rest": 2}, "shares_within_0.3_eV_of_the_conduction_band_bottom_percent": {"O 2p": 4, "Ba 5d": 2, "P 3p": 1, "the rest": 93}, "shares_of_the_highest_filled_state_percent": {"O 2p": 96, "P 3p": 1, "the rest": 3}, "shares_of_the_lowest_empty_state_percent": {"O 2p": 3, "Ba 5d": 2, "the rest": 95}}, "structure": {"cell": {"a": 9.377, "b": 12.836, "c": 13.034, "beta": 133.67}, "sites": [["Ba", "4e", 0.0379, 0.0178, 0.2688], ["P", "4e", 0.3391, 0.2119, 0.9199], ["P", "4e", 0.3831, 0.6657, 0.6108], ["P", "4e", 0.3882, 0.6676, 0.2748], ["P", "4e", 0.4964, 0.0008, 0.6922], ["O", "4e", 0.1919, 0.2042, 0.3435], ["O", "4e", 0.2141, 0.6108, 0.4842], ["O", "4e", 0.2225, 0.6141, 0.2401], ["O", "4e", 0.306, 0.5187, 0.0467], ["O", "4e", 0.287, 0.1005, 0.8943], ["O", "4e", 0.3104, 0.7495, 0.6557], ["O", "4e", 0.3173, 0.5217, 0.7697], ["O", "4e", 0.4585, 0.0963, 0.7552], ["O", "4e", 0.4814, 0.2373, 0.089], ["O", "4e", 0.4592, 0.0967, 0.2071], ["O", "4e", 0.5057, 0.7352, 0.5966]], "relaxed_in": "r²SCAN", "starting_structure": "a calculated one from the Materials Project"}, "ground_state": {"method": "r²SCAN", "program": "our DFT code", "energy_above_hull_meV_per_atom": 5, "magnetic_order": "none"}, "notes_on_the_results": {"notes": ["What a shell has below the lowest energy that is counted, as in the 2s bands of N, O and F, is left out, so its count can be short. That limit may run through a band here, so the marks and centres of P 3p may depend on it.", "The highest energy at which Ba 5p holds most of the states is −9.12 eV, with no empty range between that and the next filled states.", "The rest of the states lies in shells that aren't named, such as most elements' outer s, or in no orbital, as between the atoms. At the conduction-band bottom it is so large that the named shells are a poor description. Most metals' empty p shells aren't projected on, so their neighbours' counts and shares take in part of that weight.", "The remaining notes are on the crystal's structure and ground state.", "Learned potentials relaxed some other structures of this formula and put them higher, and DFT didn't calculate them, so one may still be lower."]}, "run_times": {"this_property": ["Our DFT code, r²SCAN single point with density of states, 2 runs (64 atoms, 3×3×3 k-mesh, 180-point k-mesh for the density of states): 4.4 to 5.3 min each on 16 vCPUs (AMD EPYC).", "Of these, the runs added for the analysis of the shells (methods run: r²SCAN) used 85 vCPU-minutes.", "Of these, the runs added for the analysis of the band edges (methods run: r²SCAN) used 70 vCPU-minutes.", "A calculation may also rest on runs that weren't added for it."]}}